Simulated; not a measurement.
{"formula": "YAg", "space_group": "Pm-3m", "property": "the formation energy and the cohesive energy", "method": {"name": "the RPA on formation and cohesion, starting from the crystal as relaxed in r²SCAN", "program": "VASP 6.6.1", "as_run": ["VASP calculated the energy by the RPA, with exact exchange, on r²SCAN's orbitals, for the structure that r²SCAN relaxed, and moved no atom."], "by_quantity": ["formation energy, cohesive energy: RPA"], "in_general": "Exact exchange plus correlation in the random-phase approximation (RPA), on r²SCAN's orbitals, for the relaxed crystal, its elements and most free atoms, without vibrations. It takes metals and magnets. In our tests it missed 41 measured formation enthalpies by 0.05 eV per atom on average, and r²SCAN by 0.07. Twelve light insulators' cohesive energies were 0.1 to 0.4 eV per atom below the measurements in Goldzak et al. (2022). VASP gives the exchange and correlation energies. In a second check, our DFT code repeats them for the crystal and most elements, but no free atom. Our own scripts combine and extrapolate runs with several cutoffs, k-meshes, boxes and frozen cores.", "caveats": ["The error is judged from the changes with the k-mesh and from tests against a second program. The cohesive energy's error also has an allowance for the free atoms, which is largest, and partly a guess, for an open d shell. Both errors leave out the RPA's own error.", "The RPA's orbitals, r²SCAN's and not PBEsol's, were chosen here partly because they matched measured energies and volumes slightly better, in tests that may have included this crystal."]}, "notes": ["VASP calculated the energy by the RPA, with exact exchange, on r²SCAN's orbitals, for the structure that r²SCAN relaxed, and moved no atom.", "The error is judged from the changes with the k-mesh and from tests against a second program. The cohesive energy's error also has an allowance for the free atoms, which is largest, and partly a guess, for an open d shell. Both errors leave out the RPA's own error. Between two forms of one formula the elements cancel, which usually leaves an error of 0.01 to 0.025 eV per atom. The calculations went as far as 216 k-points for YAg, with reduced cutoffs on the finest mesh."], "structure": {"cell": {"a": 3.625}, "sites": [["Y", "1a", 0, 0, 0], ["Ag", "1b", 0.5, 0.5, 0.5]], "relaxed_in": "r²SCAN", "starting_structure": "a measured one from the Crystallography Open Database"}, "values": {"formation_energy_by_the_RPA_in_eV_per_atom": -0.3, "cohesive_energy_by_the_RPA_in_eV_per_atom": 3.81}, "notes_on_the_results": {"notes": ["Formation energy by the RPA: −0.30 ± 0.03 eV per atom, from hcp Y (space group P6_3/mmc) and fcc Ag (space group Fm-3m), whose energies were found beforehand. Solid Y and Ag are as r²SCAN+rVV10 relaxed them.", "r²SCAN itself gives a formation energy of −0.323 eV per atom. From the RPA's forms of the elements, without the false moments that it gives metallic Y, it would give about −0.34.", "Cohesive energy by the RPA: 3.81 ± 0.15 eV per atom, from free atoms, without zero-point motion. For comparison, it gives 4.3 ± 0.3 for hcp Y and 2.74 for fcc Ag, in eV per atom.", "r²SCAN itself gives a cohesive energy of 3.82 eV per atom."], "on_the_method": {"uncertainty_of_the_calculation": {"formation energy": "0.03 eV per atom", "cohesive energy": "0.15 eV per atom"}}}, "run_times": {"this_calculation": ["Choice of k-meshes: 1 s on 4 vCPUs (AMD EPYC).", "VASP, r²SCAN ground state (2 atoms, 18×18×18 k-mesh): 59 s on 16 vCPUs (Intel Xeon).", "VASP, RPA@r²SCAN total energy with its ground state (2 atoms, 4×4×4 k-mesh, 460 eV cutoff, all bands, 307 eV response cutoff): 9.0 min on 32 vCPUs (Intel Xeon).", "VASP, RPA@r²SCAN total energy at reduced cutoffs with its ground state, 3 runs (2 atoms, 380 eV cutoff, bands to 169 eV, 115 eV response cutoff): from 79 s (4×4×4 k-mesh) to 3.4 min (6×6×6 k-mesh) on 16 vCPUs (Intel Xeon), summing to 6.1 min.", "Together these used 6.7 vCPU-hours."]}}